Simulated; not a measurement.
{"formula": "SrFe3Cr9O19", "space_group": "P6_3/mmc", "property": "Bader charges", "method": {"name": "r²SCAN+U (U = 2.5 eV on Fe and 1 eV on Cr), with Bader's analysis of the density", "program": "our DFT code", "known_error": "In our tests on over 100 crystals, our DFT code's and VASP's mean charges of an element differed by 0.01 e in the median, and by about 0.3 e at most, in perchlorates, where our DFT code's match a calculation with all the electrons."}, "notes": ["Sites are numbered by element in the order of the structure's list, and are given only where an element's atoms differ by 0.05 e or more.", "A Bader charge is not an oxidation state: in a salt it's usually smaller, and in an alloy it also counts how the atoms share the space.", "Our own script averages the atoms' charges, and gives any maximum of the density on a bond between two like atoms of a non-metal or metalloid to those atoms.", "The remaining notes are on the crystal's structure and ground state.", "In our tests on oxides, the gap in r²SCAN with a U missed measured ones by 0.5 eV on average, and was about as often too wide as too narrow.", "r²SCAN+U can choose the wrong magnetic order, or give one to a crystal that really has none."], "values": {"mean_charges_e": {"Sr": 1.66, "Fe": 1.81, "Cr": 1.87, "O": -1.26}, "charges_of_unlike_sites_e": {"O1": -1.23, "O2": -1.28, "O3": -1.26, "O4": -1.28, "O5": -1.24}, "mean_basin_volumes_Å3": {"Sr": 16.5, "Fe": 9.3, "Cr": 7.6, "O": 11.7}}, "structure": {"cell": {"a": 5.841, "c": 22.646}, "sites": [["Sr", "2c", "1/3", "2/3", 0.25], ["Fe", "2b", 0, 0, 0.25], ["Fe", "4f", "1/3", "2/3", 0.5276], ["Cr", "2a", 0, 0, 0], ["Cr", "4f", "1/3", "2/3", 0.6918], ["Cr", "12k", 0.1678, 0.3356, 0.1084], ["O", "4e", 0, 0, 0.1523], ["O", "4f", "1/3", "2/3", 0.0571], ["O", "6h", 0.8148, 0.6296, 0.25], ["O", "12k", 0.1538, 0.3076, 0.5534], ["O", "12k", 0.4928, 0.9856, 0.1516]], "relaxed_in": "r²SCAN+U (U = 2.5 eV on Fe and 1 eV on Cr)", "starting_structure": "a guess, made by putting other elements into another crystal's structure, and relaxing or resizing it with learned potentials"}, "ground_state": {"method": "r²SCAN+U", "program": "our DFT code", "energy_above_hull_meV_per_atom": 0, "magnetic_order": "ferrimagnetic"}, "run_times": {"this_property": ["Our DFT code, r²SCAN+U single point with Bader charges (64 atoms, 98 k-points, spin-polarised): 4.5 min on 16 vCPUs (Intel Xeon)."]}}